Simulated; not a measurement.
{"formula": "CsSnI3", "space_group": "Pnma", "property": "relaxed structure and ground state", "method": {"name": "PBEsol", "program": "VASP 6.6.1", "in_general": "The crystal is relaxed with density functional theory in VASP, a plane-wave PAW code, using PBEsol, a GGA functional, with spin. DFT starts from a learned potential's guess (PET-MAD or PET-OMat) where that lies near the starting structure, and from the starting structure too where the guess goes far. A few collinear magnetic orders are tried wherever a moment survives, and the relaxation keeps the starting symmetry unless such an order lowers it. All this is at 0 K, for perfectly ordered crystals, without zero-point energy, spin–orbit coupling, a Hubbard U or long-range dispersion forces. VASP gives the energies, forces and stresses, and our own optimiser moves the atoms and the cell, with the stress corrected for the finite cutoff.", "caveats": ["Spin–orbit coupling, which is left out, may narrow this gap. In our tests on 207 iodides, pooled over methods from PBE and r²SCAN to hybrids and G₀W₀, it took 0.2 eV off the gap in the median, and up to 0.5.", "Two forms have this group. This is the yellow one, and the black perovskite is calculated apart."]}, "structure": {"cell": {"a": 10.374, "b": 4.684, "c": 17.571}, "sites": [["Cs", "4c", 0.0826, 0.25, 0.1713], ["Sn", "4c", 0.3411, 0.25, 0.9399], ["I", "4c", 0.2041, 0.25, 0.7891], ["I", "4c", 0.3379, 0.25, 0.4993], ["I", "4c", 0.4689, 0.25, 0.1137]], "relaxed_in": "PBEsol", "starting_structure": "a measured one from the Crystallography Open Database", "before_relaxation": {"space_group": "Pnma", "cell": {"a": 10.349, "b": 4.763, "c": 17.684}, "sites": [["Cs", "4c", 0.0862, 0.25, 0.1696], ["Sn", "4c", 0.343, 0.25, 0.937], ["I", "4c", 0.204, 0.25, 0.7913], ["I", "4c", 0.3334, 0.25, 0.4993], ["I", "4c", 0.4694, 0.25, 0.1182]]}}, "values": {"volume_Å3_per_atom": 42.69, "density_g_per_cm3": 4.92, "formation_energy_eV_per_atom": -0.94, "band_gap_eV": 1.92, "least_direct_gap_eV": 1.99, "magnetic_order": "none"}, "measured": ["Measured at 300 K: a = 10.349 Å, b = 4.763 Å and c = 17.684 Å (Chung et al., Journal of the American Chemical Society, 2012; COD 4117956). The relaxed volume is 2.0% smaller. In the measured cell, the relaxed fractional coordinates put every atom within 0.08 Å of its measured place."], "notes_on_the_results": {"notes": ["Relaxed CsSnI₃: space group Pnma, 20 atoms in the primitive cell, 42.69 Å³ per atom, 4.92 g/cm³", "Neighbours: Cs has 9 I at 3.83 to 4.13 Å. Sn has 6 I at 3.01 to 3.33 Å [SnI₆ octahedron, uneven bonds, angles 85 to 95°]. I1 has 1 Sn at 3.01 Å and 4 Cs (2 at 3.83 and 2 at 3.85 Å). I2 has 2 Sn at 3.17 Å (95° apart) and 3 Cs (2 at 3.91 and 1 at 3.93 Å). I3 has 3 Sn (2 at 3.20 and 1 at 3.33 Å) and 2 Cs at 3.96 and 4.13 Å.", "Formation energy: −0.940 eV per atom, from bcc Cs (space group Im-3m), white Sn (space group I4_1/amd; PBEsol puts this form 30 meV per atom lower than grey Sn) and solid I₂ (space group Cmce).", "Magnetism: no moments survive from a start with parallel spins.", "Band gap (PBEsol): 1.92 eV, indirect, from a point near k = (0, 0.17, 0) to the zone-boundary point k = (0.5, 0, 0.5). The least direct gap is 1.99 eV, at a point near k = (0.39, 0, 0). Spin–orbit coupling, which is left out, may narrow this gap. In our tests on 207 iodides, pooled over methods from PBE and r²SCAN to hybrids and G₀W₀, it took 0.2 eV off the gap in the median, and up to 0.5. Here k is in the reciprocal axes of the conventional cell."]}, "run_times": {"this_calculation": ["VASP, PBEsol single point (20 atoms, 6 k-points, spin-polarised, light settings): 57 s on 32 vCPUs (AMD EPYC).", "The learned potential PET-OMat, finite-difference Hessian to precondition DFT's relaxation, 2 runs (20 atoms): 12 s each on 4 vCPUs (Intel Xeon).", "VASP, PBEsol relaxation, 2 runs (20 atoms): 4.2 min (6 k-points, 5 steps) and 4.8 min (30 k-points, 3 steps) on 32 vCPUs (AMD EPYC).", "VASP, PBEsol single point with band energies (20 atoms, 12 k-points, bands at 75 k-points): 12 min on 32 vCPUs (AMD EPYC).", "Together these used 12 vCPU-hours."]}}